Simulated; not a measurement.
{"formula": "Nb12WSn3", "space_group": "Pmmm", "property": "plasma frequency and Fermi velocity", "method": {"name": "r²SCAN", "program": "The DFT code and BoltzTraP2 26.3.1", "known_error": "In our tests on 28 metals, its plasma frequencies missed the measured ones by 13% in the median and were mostly too high, most of all in the magnets Fe and FeSn, at 1.7 and 2.6 times the measured."}, "notes": ["BoltzTraP2 interpolated the bands from 2197 irreducible k-points. The sums over the Fermi surface are at 300 K, without spin–orbit coupling. The plasma frequency is Drude's, unscreened. All electrons are taken to have one mean free path λ, which isn't calculated. Correlations that make electrons heavier are left out."], "structure": {"cell": {"a": 5.275, "b": 5.286, "c": 10.546}, "sites": [["Nb", "2i", 0.2589, 0, 0], ["Nb", "2j", 0.2491, 0, 0.5], ["Nb", "2r", 0, 0.5, 0.1176], ["Nb", "2r", 0, 0.5, 0.3718], ["Nb", "4v", 0.5, 0.2578, 0.2431], ["W", "1f", 0.5, 0.5, 0], ["Sn", "1h", 0.5, 0.5, 0.5], ["Sn", "2q", 0, 0, 0.2499]], "relaxed_in": "r²SCAN", "starting_structure": "a calculated one from the Alexandria database"}, "values": {"plasma_frequency_eV": 2.7, "rms_fermi_velocity_1e5_m_per_s": 2.48, "resistivity_times_mean_free_path_1e-16_ohm_m2": 18.3, "lowest_plasma_frequency_eV": 2.52, "highest_plasma_frequency_eV": 2.87, "resistivity_times_mean_free_path_along_best_axis_1e-16_ohm_m2": 17.7, "resistivity_times_mean_free_path_along_worst_axis_1e-16_ohm_m2": 18.9}, "ground_state": {"method": "r²SCAN", "program": "dft", "energy_above_hull_meV_per_atom": 0, "magnetic_order": "none"}, "notes_on_the_results": {"notes": ["The plasma frequency is 2.87 eV along a, 2.69 along c and 2.52 along b, with a root mean square of 2.70. On their own k-mesh, these sums have 0.83 states per eV and atom at the Fermi level.", "The resistivity times λ is 17.7 × 10⁻¹⁶ Ω m² along c, 18.3 along a and 18.9 along b, with a harmonic mean of 18.3."]}, "run_times": {"this_property": ["r²SCAN single point with band energies, 11 runs (16 atoms, 144 k-points): from 18 s (bands at 60 k-points) to 99 s (bands at 733 k-points) on 16 vCPUs (Intel Xeon), summing to 12 min.", "BoltzTraP2, band interpolation and Boltzmann transport, 5 runs (16 atoms): from 2 s (12 bands, 60 irreducible k-points) to 25 s (14 bands, 2,197 irreducible k-points) on 4 vCPUs (AMD EPYC), summing to 37 s.", "Together these used 3.2 vCPU-hours."]}}